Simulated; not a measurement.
{"formula": "Cs2HfCl4F2", "space_group": "C2/m", "property": "Bader charges", "method": {"name": "r²SCAN+rVV10, with Bader's analysis of the density", "program": "our DFT code", "known_error": "In our tests on over 100 crystals, our DFT code's and VASP's mean charges of an element differed by 0.01 e in the median, and by about 0.3 e at most, in perchlorates, where our DFT code's match a calculation with all the electrons."}, "notes": ["A Bader charge is not an oxidation state: in a salt it's usually smaller, and in an alloy it also counts how the atoms share the space.", "Our own script averages the atoms' charges, and gives any maximum of the density on a bond between two like atoms of a non-metal or metalloid to those atoms.", "The values leave out spin–orbit coupling.", "The remaining notes are on the crystal's structure and ground state.", "The gap of a halide in r²SCAN+rVV10 is typically 25 to 35% too narrow, by our tests."], "values": {"mean_charges_e": {"Cs": 0.89, "Hf": 2.64, "Cl": -0.72, "F": -0.77}, "mean_basin_volumes_Å3": {"Cs": 36.7, "Hf": 10.8, "Cl": 32.9, "F": 18.2}}, "structure": {"cell": {"a": 9.927, "b": 10.224, "c": 7.145, "beta": 134.58}, "sites": [["Cs", "4g", 0, 0.2167, 0], ["Hf", "2c", 0, 0, 0.5], ["Cl", "4h", 0, 0.2419, 0.5], ["Cl", "4i", 0.2854, 0, 0.9773], ["F", "4i", 0.1519, 0, 0.4164]], "relaxed_in": "r²SCAN+rVV10", "starting_structure": "a calculated one, made by putting other elements into a structure from the Materials Project or the Crystallography Open Database and relaxing it with the learned potential PET-OMat"}, "ground_state": {"method": "r²SCAN+rVV10", "program": "our DFT code", "energy_above_hull_meV_per_atom": 36, "magnetic_order": "none"}, "notes_on_the_results": {"notes": ["The basins leave out 2% of the cell, where the density is under 0.001 electrons per bohr³."]}, "run_times": {"this_property": ["Our DFT code, r²SCAN+rVV10 single point with Bader charges (9 atoms, 144 k-points): 34 s on 4 vCPUs (Intel Xeon)."]}}